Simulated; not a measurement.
{"formula": "C11H10Cu2I2N2S", "space_group": "P-1", "property": "point defect", "of": {"defect": "N vacancy", "site": ["N", "2i", 0.1274, 0.4238, 0.3769]}, "method": {"name": "HSE06 supercell at one k-point, with the atoms held where r²SCAN+rVV10 left them after a search in PBEsol, and corrected for its size", "program": "VASP 6.6.1, with our DFT code for the band gap and the permittivities, and pydefect 0.10.1 for the correction", "known_error": "Seven anion vacancies' levels were 0.5 eV from measured ones on average."}, "notes": ["Charges from +3 to −1 were calculated, in a supercell of 112 atoms whose images lie 9.2 Å apart. There, at one mean-value k-point, away from Γ, VASP relaxed twelve defect structures with PBEsol, and then, with r²SCAN+rVV10, the best at each charge that the defect held. A relaxation stops, often at its first step in the second functional, once it is predicted to gain under 4 meV more in the first or 8 meV in the second, and that gain is counted. One that runs out of steps may have up to 50 meV left. The size correction (after Kumagai and Oba) uses a static permittivity of 3.7 to 5.1 by axis. Of two sites it is on the one that is lowest at a charge of +1, by 0.28 eV in PBEsol. Its other charges were started only there, and on another site its levels may differ.", "Only the nearest neighbours are listed, so longer bonds may be left out.", "The remaining notes are on the crystal's structure and ground state.", "r²SCAN binds monovalent Cu in halides too weakly against divalent Cu and the metal, by 0.3 to 0.5 eV for each Cu atom in our tests against measurement. So it makes the real CuCl, CuBr and CuI unstable, and halides with less Cu too stable.", "r²SCAN+rVV10 puts Cu's and Ag's filled d levels too high, so such a compound's gap is typically 0.6 to 1.1 eV too narrow, and can close."], "caution": "Some of these results are doubtful; see the notes after them.", "structure": {"cell": {"a": 7.62, "b": 8.358, "c": 11.757, "alpha": 93.45, "beta": 91.34, "gamma": 109.84}, "sites": [["N", "2i", 0.1274, 0.4238, 0.3769], ["N", "2i", 0.2003, 0.22, 0.1219], ["H", "2i", 0.0173, 0.297, 0.0259], ["H", "2i", 0.0209, 0.1927, 0.4487], ["H", "2i", 0.0929, 0.888, 0.2863], ["H", "2i", 0.1167, 0.3822, 0.7706], ["H", "2i", 0.2057, 0.6509, 0.2997], ["H", "2i", 0.2273, 0.1561, 0.7989], ["H", "2i", 0.2631, 0.9471, 0.9321], ["H", "2i", 0.3068, 0.856, 0.6078], ["H", "2i", 0.4131, 0.0735, 0.3179], ["H", "2i", 0.4937, 0.0875, 0.1757], ["Cu", "2i", 0.3916, 0.4476, 0.4122], ["Cu", "2i", 0.4302, 0.4095, 0.0804], ["C", "2i", 0.0155, 0.715, 0.5991], ["C", "2i", 0.0283, 0.2005, 0.0805], ["C", "2i", 0.0704, 0.9719, 0.2251], ["C", "2i", 0.0872, 0.541, 0.3181], ["C", "2i", 0.092, 0.4769, 0.7199], ["C", "2i", 0.1064, 0.0512, 0.8212], ["C", "2i", 0.1275, 0.9344, 0.8945], ["C", "2i", 0.1994, 0.7423, 0.6319], ["C", "2i", 0.2212, 0.1073, 0.1936], ["C", "2i", 0.239, 0.6212, 0.6943], ["C", "2i", 0.4156, 0.1348, 0.2383], ["S", "2i", 0.4671, 0.6352, 0.7374], ["I", "2i", 0.3738, 0.6939, 0.0658], ["I", "2i", 0.3974, 0.2275, 0.563]], "relaxed_in": "r²SCAN+rVV10", "starting_structure": "a measured one from the Crystallography Open Database"}, "values": {"host_band_gap_eV": 2.78, "stable_charges": [0, -1], "transition_levels": [{"charges": "0/-1", "above_valence_band_eV": 1.56, "below_conduction_band_eV": 1.22}]}, "ground_state": {"method": "r²SCAN+rVV10", "program": "our DFT code", "energy_above_hull_meV_per_atom": 224, "magnetic_order": "none"}, "notes_on_the_results": {"notes": ["VASP then ran HSE06 on two of the defect's structures and on the perfect cell, with the atoms held. Those are the states that were stable in r²SCAN or might become so, and the hybrid hasn't tested any other charge. The valence-band top is the perfect cell's highest level, moved by r²SCAN's step from its k-point to the true top, and the gap of 2.8 eV is HSE06's by our DFT code. These values leave out spin–orbit coupling, which narrows the ground state's gap by 0.04 eV.", "As the Fermi level rises through the gap, the defect's charge goes from 0 to −1. (0/−1) lies 1.56 eV above the valence-band top and 1.22 eV below the conduction-band bottom. No positive state was found to be stable in the gap.", "Counting from the valence-band top, the study from r²SCAN+rVV10's energies, in the same gap, has (0/−1) at 0.91 eV. Not all of that study's levels are settled.", "At a charge of 0, with one unpaired electron and 54% of the atoms' spin on two C, one H atom nearby moves 1.1 Å towards the site, and then has 1 C at 1.08 Å, and two C have formed a bond of 1.45 Å. At a charge of −1, one H atom nearby moves 1.4 Å towards the site, and then has 1 C at 1.09 Å, while 2 other H atoms move 0.7 Å, and two C have formed a bond of 1.42 Å.", "At a charge of 0, HSE06 leaves a force of 0.8 eV/Å, net of any in the perfect cell, on an atom, so that state might gain up to some tenths of an eV by relaxing.", "HSE06 often makes so wide a gap too narrow, by a few tenths of an eV or, in the widest, by over 2 eV, so levels may lie further from one edge or both than is given, and one just inside the true gap may be missed."]}, "run_times": {"this_property": ["Our DFT code, r²SCAN single point, 2 runs (56 atoms): 11 s (18 k-points) and 24 s (60 k-points) on 16 vCPUs (AMD EPYC).", "Our DFT code, r²SCAN single point with band energies, 3 runs (56 atoms): from 30 s (18 k-points, bands at 64 k-points) to 48 s (32 k-points, bands at 4 k-points) on 16 vCPUs, summing to 1.8 min.", "Our DFT code, HSE06 single point with band energies (56 atoms, 18 k-points, bands at 3 k-points): 7.6 min on 32 vCPUs (Intel Xeon).", "Our DFT code, r²SCAN DFPT Γ-point phonons, permittivity and Born charges with their ground state (56 atoms, 24 k-points, further k-points of its own for the field's response): 13 min on 16 vCPUs (Intel Xeon).", "pydefect, finite-size charge corrections, 12 runs: 2 to 3 s each on 4 vCPUs (AMD EPYC), summing to 29 s.", "Its runs, timed or not, include those on the perfect crystal, and the semilocal search for the defect's structures."]}}